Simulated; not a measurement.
{"formula": "MgIn3Sn", "space_group": "P2_1/c", "property": "Mössbauer parameters", "of": {"nucleus": "119Sn"}, "method": {"name": "r²SCAN", "program": "dft", "known_error": "In our tests its isomer shifts missed 27 measured ones by 0.12 mm/s on average, and its splittings were typically a quarter off, and too large for tin(II)."}, "notes": ["The parameters are for atoms at rest. Velocities are for the γ ray of 23.87 keV. The splitting has the sign of eQVzz, for the excited level's tabulated quadrupole moment Q of −132 mb (Stone, IAEA, INDC(NDS)-0833, 2021).", "The isomer shift is against CaSnO₃ or SnO₂, from the density at the nucleus by a straight line that is fitted to the measured shifts of 27 sites. How well it ranks similar crystals hasn't been tested.", "Spin–orbit coupling is left out, which can move the gradients at and beside In and Sn. In our tests it moved some heavy elements' by next to nothing, and Bi's in Bi₂Se₃ by over half.", "Where the asymmetry is near 1, the signs and Vzz's axis say little.", "The remaining notes are on the crystal's structure and ground state.", "r²SCAN puts grey tin, the reference for Sn, about 0.1 eV per atom too far below white tin, the metal (against the real difference in Mehl et al., arXiv:2010.07168). So a metal's formation energy can be about 0.1 eV too high for each Sn atom, as our fit to measured intermetallics also finds, with a wide scatter. That changes its energy above the hull only where elemental Sn is a competing phase."], "caution": "The crystal's structure or ground state is in some doubt; see the notes after the results.", "values": {"sites": {"Sn": {"isomer_shift_mm_per_s": 2.58, "quadrupole_splitting_mm_per_s": -1.11, "Vzz_1e21_V_per_m2": 11.8, "asymmetry": 0.93, "Vzz_axis": "at 88° to its shortest bond (to Mg)"}}}, "structure": {"cell": {"a": 7.348, "b": 8.809, "c": 10.713, "beta": 132.28}, "sites": [["Mg", "4e", 0.265, 0.1431, 0.1946], ["In", "4e", 0.0457, 0.1453, 0.8185], ["In", "4e", 0.2242, 0.5481, 0.185], ["In", "4e", 0.4741, 0.1441, 0.5694], ["Sn", "4e", 0.2808, 0.6594, 0.5344]], "relaxed_in": "r²SCAN", "starting_structure": "a calculated one from the Alexandria database"}, "ground_state": {"method": "r²SCAN", "program": "dft", "energy_above_hull_meV_per_atom": 66, "magnetic_order": "none"}, "notes_on_the_results": {"notes": ["At Sn, a coarser mesh of k-points changes the quadrupole splitting by 0.05 mm/s.", "By Löwdin's projections, Sn's valence shell holds 1.59 s and 2.71 p electrons, of which the p orbital along the axis of Vzz holds 0.75 electrons, and the two across it 0.98 each on average. These counts move charge from anions to cations, so they compare only between sites with like neighbours, and to about 0.03 electron. In our tests such counts followed large changes of a gradient, but not always those of about 10%. In a few test crystals an s electron was worth about +3.6 mm/s of shift, and a p electron −0.4.", "The remaining notes are on the crystal's structure and ground state.", "The crystal's relaxation moved far from the starting structure."]}, "run_times": {"this_property": ["r²SCAN single point with electric field gradients, 2 runs (20 atoms): 31 s (180 k-points) and 59 s (360 k-points) on 16 vCPUs (Intel Xeon).", "r²SCAN single point (20 atoms, 168 k-points): 49 s on 16 vCPUs (Intel Xeon).", "Together these used 37 vCPU-minutes."]}}